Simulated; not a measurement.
{"formula": "Ba2Pd5Sb", "space_group": "I4mm", "property": "Bader charges", "method": {"name": "r²SCAN, with Bader's analysis of the density", "program": "our DFT code", "known_error": "In our tests on over 100 crystals, our DFT code's and VASP's mean charges of an element differed by 0.01 e in the median, and by about 0.3 e at most, in perchlorates, where our DFT code's match a calculation with all the electrons."}, "notes": ["Sites are numbered by element in the order of the structure's list, and are given only where an element's atoms differ by 0.05 e or more.", "A Bader charge is not an oxidation state: in a salt it's usually smaller, and in an alloy it also counts how the atoms share the space.", "Our own script averages the atoms' charges, and gives any maximum of the density on a bond between two like atoms of a non-metal or metalloid to those atoms.", "Electrons between the atoms, as in an electride, count as an atom's unless the density has a maximum there.", "The values leave out spin–orbit coupling."], "structure": {"cell": {"a": 6.297, "c": 10.054}, "sites": [["Ba", "4b", 0, 0.5, 0], ["Pd", "2a", 0, 0, 0.054], ["Pd", "8c", 0.2139, 0.2139, 0.2483], ["Sb", "2a", 0, 0, 0.7941]], "relaxed_in": "r²SCAN", "starting_structure": "a calculated one from the Alexandria database"}, "values": {"mean_charges_e": {"Ba": 1.31, "Pd": -0.53, "Sb": 0.06}, "charges_of_unlike_sites_e": {"Pd1": -0.61, "Pd2": -0.52}, "mean_basin_volumes_Å3": {"Ba": 26.9, "Pd": 23.9, "Sb": 26.2}}, "ground_state": {"method": "r²SCAN", "program": "our DFT code", "energy_above_hull_meV_per_atom": 76, "magnetic_order": "none"}, "run_times": {"this_property": ["Our DFT code, r²SCAN single point with Bader charges (8 atoms, 432 k-points): 33 s on 4 vCPUs (AMD EPYC)."]}}